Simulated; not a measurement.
{"formula": "Cs2LiMoF6", "space_group": "Fm-3m", "property": "relaxed structure and formation energy", "method": {"name": "r²SCAN+U (U = 2.7 eV on Mo)", "program": "dft", "known_error": "On oxides and halides with a U in our tests, it missed measured formation enthalpies by 0.03 eV per atom and volumes by 1% on average. Its competing phases and elements may have used any of our builds. Put on one zero, their energies agreed within 0.13 meV per atom in nine of ten, but about one magnetic run in fifty ended in another state."}, "notes": ["A learned potential took the relaxation's first steps, and DFT finished it. No distortion of lower symmetry was looked for, except any that an order of spins or orbitals brings, so the crystal may be unstable against one.", "The hull is built from a list of measured and predicted phases of these elements, in the same method. Most of those were relaxed by a learned potential and then loosely by DFT, which in a few left the potential's cell as it was.", "The energies of the metals with a U, and of O₂, F₂ and Cl₂, each have a shift that is fitted to measured formation enthalpies.", "In our tests on fluorides of Cr and Co, the method favoured the metal's higher valence by about 0.2 eV per metal atom, which bears on the energy above the hull.", "The formation energy is relative to bcc Cs, bcc Li, Mo's fitted energy and F₂'s fitted energy.", "Our list of phases has no other structure of this formula, so none was compared.", "The relaxed crystal is itself among the listed phases, one from the Materials Project.", "Its gap is called direct or indirect in the zone of the magnetic cell, which is twice as large as the crystal's primitive cell and folds its bands.", "The gap in r²SCAN+U may be too narrow, but a U on Mo or W can also open a gap in a crystal that is really a metal.", "r²SCAN+U can choose the wrong magnetic order, or give one to a crystal that really has none."], "caution": "Some of these results are doubtful; see the notes after them.", "values": {"formation_energy_eV_per_atom": -3.01, "energy_above_hull_meV_per_atom": 3, "band_gap_eV": 4.97, "gap_is_direct": false, "least_direct_gap_eV": 5.04, "density_g_per_cm3": 4.95, "volume_Å3_per_atom": 16.2, "magnetic_order": "antiferromagnetic", "kind_of_order_is_decided_in_this_method": false, "net_moment_μB_per_formula_unit": 0.0, "dimensions_of_bonding": 3, "is_polar": false, "nearest_neighbours_Å": {"Mo–F": 2.09, "Li–F": 2.24, "Cs–F": 3.06}, "neighbours": {"Cs": "12 F at 3.06 Å [CsF₁₂ cuboctahedron]", "Li": "6 F at 2.24 Å [LiF₆ octahedron]", "Mo": "6 F at 2.09 Å [MoF₆ octahedron]", "F": "1 Mo at 2.09 Å, 1 Li at 2.24 Å and 4 Cs at 3.06 Å"}, "shortest_distances_of_other_pairs_Å": {"Cs–Li": 3.75, "Cs–Mo": 3.75}, "lowest_mixture_of_other_formulas": [{"formula": "Cs2MoF5", "space_group": "P4/mmm", "share_of_atoms": 0.8, "formation_energy_eV_per_atom": -2.971, "structure_is_from": "Alexandria"}, {"formula": "LiF", "space_group": "Fm-3m", "share_of_atoms": 0.2, "formation_energy_eV_per_atom": -3.182, "structure_is_from": "the Materials Project"}], "energy_above_that_mixture_meV_per_atom": 3}, "structure": {"cell": {"a": 8.653}, "sites": [["Cs", "8c", 0.25, 0.25, 0.25], ["Li", "4a", 0, 0, 0], ["Mo", "4b", 0.5, 0.5, 0.5], ["F", "24e", 0.2588, 0, 0]], "relaxed_in": "r²SCAN+U (U = 2.7 eV on Mo)", "before_relaxation": {"source": "a calculated one from the Alexandria database", "space_group": "Fm-3m", "cell": {"a": 8.805}, "sites": [["Cs", "8c", 0.25, 0.25, 0.25], ["Li", "4a", 0, 0, 0], ["Mo", "4b", 0.5, 0.5, 0.5], ["F", "24e", 0.2586, 0, 0]]}}, "notes_on_the_results": {"notes": ["The lowest orders that were compared lie within 1 meV per magnetic atom of each other, so in this method the crystal would order only below about 10 K, if at all, unless other pairs of spins couple more strongly.", "Through its 6 F, Li shares corners with 6 Mo. Through its 6 F, Mo shares corners with 6 Li. That count leaves out Cs.", "The magnetic order is undecided, since the lowest states are too close to rank with confidence.", "Occupations of the d shells' natural orbitals, out of 1 for each spin, with U = 2.7 eV on Mo: Mo, majority 0.99 × 3, 0.23 × 2 and minority 0.20 × 2, 0.10 × 3."]}, "run_times": {"relaxation_and_ground_state": ["The learned potential PET-MAD, first guess at the structure, which DFT may not use (10 atoms): 16 s on 4 vCPUs (AMD EPYC).", "r²SCAN+U single point, 6 runs (spin-polarised): from 4 s (10 atoms, 4×4×4 k-mesh, light settings) to 22 s (20 atoms, 108 k-points) on 4 vCPUs, summing to 56 s.", "r²SCAN+U relaxation (10 atoms, 4×4×4 k-mesh, spin-polarised, 5 steps): 11 s on 4 vCPUs (Intel Xeon).", "r²SCAN+U single point (10 atoms, 4×4×4 k-mesh, light settings): 4 s on 4 vCPUs (Intel Xeon).", "r²SCAN+U single point with band energies, 2 runs (20 atoms, 108 k-points, spin-polarised): 12 s (bands at 42 k-points) and 36 s (bands at 39 k-points) on 16 vCPUs.", "Together these used 19 vCPU-minutes."]}}